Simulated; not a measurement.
{"film": "W", "face": "W(110)", "precursor": "WCl5", "co_reactants": ["HCHO"], "about": "A calculated cycle of thermal atomic layer deposition (ALD), in growth on one face of the film itself, so it says nothing of nucleation on another material. Its values are calculated, and use a measurement only where they say so. The precursor and the process may never have been tried, and volatility wasn't calculated. * marks an adsorbed species, (g) a gas and (s) a solid. Formulas show which atoms are joined, and no multiple bonds.", "caveat": "In rev-vdW-DF2's tests of this slab with Cl, CO and an adatom, a finer k-mesh than the energies' moved an energy of adsorption by up to 0.04 eV (2.1%), a wider cell (where the site was the same) by 0.010 eV (0.5%), and more held layers by 0.02 eV (0.8%), where the percentages are of those energies' mean size.", "series": ["Thermal ALD on W(110) with HCHO, in which the metal's precursor changes", "Thermal ALD on W(110) from WCl5, in which the co-reactant changes", "Thermal ALD from WCl5 and HCHO, in which the film or its face changes"], "conditions": "WCl5 at 10 Pa for 2 s, then HCHO at 100 Pa for 10 s, each followed by 5 s in vacuum.", "method": {"slab": "The slab was cut from the crystal at rev-vdW-DF2's lattice (a = 3.172 Å), and is 6.7 Å thick, with its lowest 50% of atoms held.", "dft": "Plane-wave PAW DFT in our DFT code. Each adsorbed fragment and each step was calculated alone on a slab about 11 to 14 Å wide. Learned potentials proposed poses and paths, and rev-vdW-DF2 gave the structures and the adsorbates' harmonic vibrations. r²SCAN+rVV10, optB88-vdW and RPBE are single points on those. optB88-vdW is close kin to rev-vdW-DF2, so their agreement shows little. RPBE has no dispersion, and can leave a molecule unbound on those structures, which acts as a false barrier to its landing, so its kinetics means little for bulky precursors.", "network": "The steps were listed by rule: the loss of each ligand, the scissions of small fragments, chosen transfers of H and of ligands, and the ways to volatile products. A step outside that list may be faster. A metal complex or silane that any of our cycles doses is taken only in the pose in which it lands, even where a step makes it on the face. Some have a form that is lower by 0.2 to about 2 eV, so such a step can be far too slow. No step here joins C* to C2*, which can matter. ", "rates": "Harmonic transition-state theory, on the adsorbates' own modes less a saddle's lowest, with those under 50 cm⁻¹ raised to that, and ideal gases with their full entropy. There's no tunnelling, and equivalent paths count once. Diffusion and a molecule's landing in its adsorbed state are assumed to have no barrier. An atom joins or leaves a solid, with no barrier, as a bare adatom. On a flat face a lone one usually lies well above the solid, so the last ligand may leave more easily at a real step or island. A metal atom can also do so with one of the face's O, as at a kink, and in a further run with one halogen. Either can give etching, which may or may not be real. Where DFT's layers of a compound film's own elements, or of Al or Zn, gather into islands, atoms also pass straight between those and the solids, which can speed etching as well as growth, though a step's values are a lone adatom's. Other atoms first have to leave theirs.", "simulation": "Our own mean-field rate equations, with 15 sites a nm² and nothing fitted to measurements, ran from the clean face for up to 100 cycles. Residues can go on building up for thousands, so even a growth that isn't marked as still changing may later fall, or stop. By-products never return, one with a metal, Si or B but no C or H leaves no faster than its vapour pressure in that functional allows (where it isn't also a reactant, and the calculated solids and 100 Pa of O2 can make it up; RPBE's is often many powers of ten above the others', and can give false etching), and the face keeps its structure. In a cycle, residues stay on top and block the face, and a solid that their chemical potentials favour is only noted. The precursor was also run by itself, on the steps that all its cycles on this face share, and once more with its metal's carbides, nitrides, oxides and phosphides free to grow and one atomic layer of the film within reach. Any carbon of its own can also become graphite, with no barrier, in a third such run, and in no other. In those three its own O, and its N except on a nitride, are crowded as its other fragments are. No other solid has a surface of its own, so the model can miss the growth of an oxide that ends a real window. The cycles ended sooner only where they repeated exactly, or were very slow to integrate. Any others are marked as still changing if their deposit varied by over 5% plus 0.005 atoms a nm² in the last 30, unless they swing. A swing's mean can depend on the time steps. Bare foreign adatoms that are under 1e-20 a site name no solid, unless the face also holds islands of them, or bare carbon chains.", "crowding": "A fragment's binding weakens as in DFT's layers of it, or of one with the same two or more atoms other than H, and steeply beyond the densest, which a small cell can make too sharp for a large ligand. Any other, and NH3, is raised by the layer's spreading pressure times its van der Waals footprint, and if it's volatile by at most its binding. Any attraction in DFT's layers is left out, unless single atoms gather into islands. A gas with a calculated vapour pressure counts as volatile above 1e-4 Pa, a sharp switch that can itself start or stop the growth. Only this cycle's own layers lend their curves, so another cycle on this face may crowd the same fragment differently. A molecule that may lie on top of the layer takes almost no room, so one that evaporates slowly can pile up past a layer. A metal complex's saddle is raised as its reactants are, and any other by the mean of its two sides. There are no hydrogen bonds between unlike species, so NH3 and H2O are hindered too much. In 5678 of our rev-vdW-DF2 calculations of a fragment or a saddle in a layer of another, made after this rule was chosen, the mean rise was 0.52 eV, and 0.80 eV by this rule, whose mean error was 0.50 eV (77% of the rises' mean size). 40% of those layers were of O, CO, Cl or F, and 75% on pure metals. A full layer can jam, since a step's products need their whole size in it, which can give a false lack of growth. Growth can be very sensitive to those sizes: making one residue 7% smaller cut one cycle's a hundredfold, and giving fragments that differ only in H their own sizes, in place of one, moved some onsets by over 200 K, in several functionals alike. The model also assumes that H crowds only H, that bare metal atoms crowd only each other, that a co-reactant's own O, N, halogen, Si, B, Al or Zn species crowd only each other (but for O beside a halide or oxide precursor), and that all the rest crowd each other. In DFT's layers those groups do crowd each other. The assumption stands in for a real layer's defects and for reactions on top of it, so the groups' amounts can add up to more than a real face holds. One further run has a single group."}, "checks_against_measurements": ["This model missed our pass mark against published processes (70% of each outcome right, and temperatures within 50 K, better than guessing their median and 75% in order). So did an earlier version, whose cases guided its changes. It ran at its own doses, on flat faces, and is fitted to no case, but wasn't built blind to any. Growth counted, self-limited or not, at any temperature that the paper tried, unless one foreign solid stayed favoured. The figures are rev-vdW-DF2's. Its new cases are too few for a pass. Of 6 processes that grew the metal, it grew it in 3, but all of those are just old cases with one more dose. In 6 that grew an oxide or a nitride, it grew no metal, but nothing else either. For 7 precursors, its temperatures of decomposition were a mean 219 K from the published ones (42% of the absolute temperature; +162 K with its sign), or 120 K (23%; +40 K) if their carbon can become graphite, against 85 K for guessing their median. Many of the published ones are only upper bounds, and one is disputed. On the old cases, which are no test of the changes, it grew the metal in 19 of the 24 that did (RPBE in 4, and rev-vdW-DF2 in 2 if every adsorbate crowds every other), and wrongly in 3 of the 11 that didn't. It was off by 78 K (16%; +58 K) in 18 lowest reported temperatures of growth, against 47 K for guessing, and by 267 K (50%; +255 K) in 8 of decomposition, or 126 K (24%; +37 K) with graphite, against 86 K. Temperatures outside 50 to 650 °C count as those ends, and without graphite 9 of the 15 precursors didn't decompose below 650 °C. Most of the processes that grew the metal burn the ligands of Ru, Rh or Ir, and none confirms the model's growth from a chloride, or of a silicide or an aluminide.", "The model also missed our pass mark on published processes for Co, Cu, Ni, Pt, W and four nitrides, with no silicide or aluminide among them. They were listed beforehand, but the model was then changed after runs on closely related cycles, and a few weren't calculated. In rev-vdW-DF2 it grew the metal in 13 of 15 that did (7 if every adsorbate crowds every other, and 4 in RPBE), though two of those were only a Cu precursor's own decomposition. The count stayed at 13 until more of nitrogen's steps were added, which made it 14, but that came after these results had been seen, so the gain is no test. It grew the metal in just 2 of 12 more that had been set aside as poorer tests. It grew a conducting nitride in 2 of 10 that did, and only from 450 °C. Of 28 that gave an oxide, another nitride or nothing, it wrongly grew the conductor in 11 (4 with that crowding), and nothing in 14. With O₂ or O₃ as the only co-reactant, all 12 processes of Co, Cu, Ni and W really gave oxides, but it gave the metal in 7. It was off by a mean 122 K (23% of the absolute temperature; +89 K with its sign) in 11 lowest reported temperatures of growth, most of all on the nitrides, against 79 K for guessing their median. In 11 temperatures of decomposition, many only bounds and none on Cu or Ni, it was off by 264 K (51%; +264 K), or 135 K (26%; +84 K) with graphite, against 66 K. Those figures count as 650 °C the 2 that didn't grow below that, and the 7 that didn't decompose (1 with graphite).", "Against the tabulated enthalpies of 26 whole reactions of 12 precursors (halides, carbonyls and RuO₄), for each molecule of precursor, the mean absolute error was 1.57 eV (47% of the mean size) in rev-vdW-DF2, 1.59 (47%) in r²SCAN+rVV10, 1.94 (57%) in optB88-vdW and 1.76 (52%) in RPBE. Every one was too far uphill in every method, so the methods' spread doesn't show this error. VASP repeated three of them in all but RPBE, and was a further 0.05 to 0.36 eV uphill (2% to 13% of the error). In rev-vdW-DF2, 93 differences between them of over 0.3 eV (5.1 on average) were 15% off, and 95% had the right sign. So rev-vdW-DF2 missed our pass mark (0.5 eV and 15%). For 3 that burn two precursors' ligands, the mean absolute error was 5.53 eV (8.9% of the mean size) in rev-vdW-DF2, 4.46 (7.1%) in r²SCAN+rVV10, 5.67 (9.1%) in optB88-vdW and 4.88 (7.8%) in RPBE. So rev-vdW-DF2 missed our pass mark (the same).", "Against 15 barriers of small molecules on Ru, Rh, Ir and NiAl, derived from measurements (three are those of functionals that match molecular beams, one of them RPBE), the mean absolute error was 0.41 eV (46% of the mean size) in rev-vdW-DF2, 0.50 (55%) in r²SCAN+rVV10, 0.35 (39%) in optB88-vdW and 0.16 (18%) in RPBE. On average rev-vdW-DF2 put the 7 from the gas 0.56 eV (77%) too low, the 5 splittings on the surface 0.29 eV (31%) too low and the 3 recombinations 0.28 eV (22%) too high. In rev-vdW-DF2, 29 differences between them of over 0.2 eV (0.87 on average) were 58% off, and 86% had the right sign. So rev-vdW-DF2 missed our pass mark (0.2 eV and 25%, with differences under 50% off and 85% right in sign). RPBE met it. Trends between faces are barely tested. No measured case had a halogen, a precursor or a large ligand, or was on Mo or a silicide.", "Against 9 binding energies of H, O and small molecules on Ru, Rh and Ir, derived from measurements, the mean absolute error was 0.33 eV (29% of the mean size) in rev-vdW-DF2, 0.49 (43%) in r²SCAN+rVV10, 0.33 (29%) in optB88-vdW and 0.29 (25%) in RPBE. In rev-vdW-DF2, all of them were too strong. RPBE's error is mostly that of NH₃ and two alkanes, which it binds too weakly or not at all. In rev-vdW-DF2, 7 differences between them of over 0.2 eV (0.61 on average) were 25% off, and 100% had the right sign. So rev-vdW-DF2 missed our pass mark (0.2 eV and 25%, with differences under 50% off and 85% right in sign). Trends between faces are barely tested. No measured case had a halogen, a precursor or a large ligand, or was on Mo or a compound."], "this_network": {"fragments": 50, "steps": {"with a saddle": 73, "with no saddle on their lowest proposed path": 3, "with an estimated top": 4, "dropped, since a fragment of theirs falls apart by itself": 1}, "layers": 11}, "how_steps_are_given": "Each functional's list is the reaction energy and the barrier (electronic, in eV), and log10 of the rate constant per second at 200, 300 and 400 °C. All are for the bare face, and count from reactants that lie apart, so crowding changes them. A rate is the constant times each reactant's coverage, and a landing's is for one site at its dose's pressure. The bonds and the prefactor are rev-vdW-DF2's, and the prefactor goes with the electronic barrier at 300 °C. The lists of fastest steps rank only scissions, chosen transfers and desorption, and not additions or most other reverse steps, which may be faster.", "cycle": {"simulation": "rev-vdW-DF2's at 400 °C", "outcome": "no growth of W, with solid W17O47 favoured", "route": "A closed route for one unit of film, which doesn't run at any useful rate. It's pieced together from the commonest steps in any of that simulation's cycles, with a preference for taking up a co-reactant and for ordinary by-products.", "net": {"reaction": "WCl5(g) + 5/2 HCHO(g) → W(s) + 5/2 CO(g) + 5 HCl(g)", "electronic energy, and free energy at 200, 300 and 400 °C with each gas at 1 bar, in eV": {"rev-vdW-DF2": [1.74, -1.18, -1.7, -2.22], "r²SCAN+rVV10": [1.91, -1.01, -1.53, -2.05], "optB88-vdW": [1.99, -0.93, -1.44, -1.97], "RPBE": [1.41, -1.51, -2.03, -2.55]}, "agreement": "The functionals agree on the sign at 300 °C, where they differ by up to 0.59 eV, or 35% of its mean size.", "by_other_methods": {"about": "Enthalpy at 298 K, partly from measurement. The gases and the solid's free atoms are in each method, in Gaussians, with rev-vdW-DF2's vibrations. The atoms condense by their elements' measured enthalpies of sublimation (CRC Handbook, 2000), and a compound forms from its elements in rev-vdW-DF2. It has no spin–orbit coupling, whose lowering of a heavy atom would put deposition further downhill. No rate or simulation uses it. Against the tabulated enthalpies of 12 reductions of gaseous halides and oxides by H₂, the mean absolute error was 0.46 eV (20% of the mean size) in ωB97M-V, 0.55 (23%) in ωB97M(2) and 0.35 (15%) in CCSD(T). So ωB97M-V missed our pass mark (0.5 eV and 15%). On the 26 reactions by which the slabs' methods were checked, the mean absolute error was 0.72 eV (21% of the mean size) in ωB97M-V, 0.85 (25%) in ωB97M(2) and 0.32 (9.4%) in CCSD(T). On the 3 that burn ligands, the mean absolute error was 1.68 eV (2.7% of the mean size) in ωB97M-V, 1.68 (2.7%) in ωB97M(2) and 0.32 (2.1%) in CCSD(T) (on the 1 that gave a value). No scored case had Rh or Ir.", "enthalpy_at_25_°C_eV": {"CCSD(T)": -0.17, "ωB97M-V": -0.21, "ωB97M(2)": 0.24}}}, "doses": [{"dose": "WCl5", "sum": "WCl5(g) → W(s) + 5 Cl*", "steps": [{"step": "WCl5(g) → WCl5*", "rev-vdW-DF2": [-5.7, 0.0, 3.6, 3.6, 3.6], "r²SCAN+rVV10": [-6.14, 0.0, 3.6, 3.6, 3.6], "optB88-vdW": [-5.54, 0.0, 3.6, 3.6, 3.6], "RPBE": [-3.6, 0.0, 3.6, 3.6, 3.6]}, {"step": "WCl5* → WCl4* + Cl*, with no saddle by assumption", "note": "Many starts of WCl5* fell apart as they relaxed on the learned potential PET-MAD, so the simulation lets it split and rejoin with no saddle, beside any path that has one. DFT didn't test that.", "reaction_energy_eV": {"rev-vdW-DF2": -0.87, "r²SCAN+rVV10": -0.96, "optB88-vdW": -0.84, "RPBE": -0.74}}, {"step": "WCl4* → WCl3* + Cl*", "note": "In DFT further bonds parted beyond its top.", "rev-vdW-DF2": [-0.52, 0.02, 12.6, 12.6, 12.6], "r²SCAN+rVV10": [-0.58, 0.0, 12.8, 12.8, 12.8], "optB88-vdW": [-0.53, 0.03, 12.5, 12.5, 12.6], "RPBE": [-0.84, 0.07, 12.1, 12.2, 12.3], "bonds_at_the_saddle": "W–Cl 2.79 Å", "log10_prefactor": 12.8}, {"step": "WCl3* → WCl2* + Cl*", "rev-vdW-DF2": [-0.89, 0.41, 8.5, 9.3, 9.8], "r²SCAN+rVV10": [-1.0, 0.43, 8.3, 9.1, 9.6], "optB88-vdW": [-0.84, 0.41, 8.5, 9.3, 9.8], "RPBE": [-0.68, 0.56, 6.9, 7.9, 8.6], "bonds_at_the_saddle": "W–Cl 2.46 Å", "log10_prefactor": 12.8}, {"step": "WCl2* → WCl* + Cl*", "rev-vdW-DF2": [0.08, 0.74, 5.3, 6.7, 7.7], "r²SCAN+rVV10": [-0.05, 0.8, 4.7, 6.2, 7.3], "optB88-vdW": [0.09, 0.75, 5.3, 6.7, 7.7], "RPBE": [-0.1, 0.79, 4.8, 6.3, 7.3], "bonds_at_the_saddle": "W–Cl 3.09 Å", "log10_prefactor": 13.2}, {"step": "WCl* → W* + Cl*", "rev-vdW-DF2": [-0.03, 0.47, 7.5, 8.4, 9.0], "r²SCAN+rVV10": [-0.03, 0.55, 6.6, 7.6, 8.3], "optB88-vdW": [0.03, 0.49, 7.3, 8.2, 8.8], "RPBE": [0.32, 0.77, 4.3, 5.7, 6.7], "bonds_at_the_saddle": "W–Cl 2.92 Å", "log10_prefactor": 12.5}, {"step": "W* → W(s)", "reaction_energy_eV": {"rev-vdW-DF2": -1.3, "r²SCAN+rVV10": -1.36, "optB88-vdW": -1.22, "RPBE": -1.2}}]}, {"dose": "HCHO", "sum": "5/2 HCHO(g) + 5 Cl* → 5/2 CO(g) + 5 HCl(g)", "steps": [{"step": "HCHO(g) → HCHO*", "times": "5/2", "rev-vdW-DF2": [-2.47, 0.0, 5.2, 5.1, 5.1], "r²SCAN+rVV10": [-2.85, 0.0, 5.2, 5.1, 5.1], "optB88-vdW": [-2.38, 0.0, 5.2, 5.1, 5.1], "RPBE": [-1.67, 0.0, 5.2, 5.1, 5.1]}, {"step": "HCHO* → HCO* + H*", "times": "5/2", "rev-vdW-DF2": [-0.59, 0.33, 10.6, 11.0, 11.4], "r²SCAN+rVV10": [-0.68, 0.34, 10.5, 11.0, 11.4], "optB88-vdW": [-0.57, 0.37, 10.2, 10.7, 11.1], "RPBE": [-0.58, 0.35, 10.4, 10.9, 11.3], "bonds_at_the_saddle": "C–H 1.61 Å", "log10_prefactor": 14.0}, {"step": "HCO* → CO* + H*", "times": "5/2", "rev-vdW-DF2": [-0.02, 0.92, 5.1, 6.6, 7.7], "r²SCAN+rVV10": [-0.12, 0.94, 4.9, 6.5, 7.6], "optB88-vdW": [0.01, 0.96, 4.6, 6.2, 7.4], "RPBE": [-0.18, 0.79, 6.4, 7.7, 8.7], "bonds_at_the_saddle": "C–H 1.45 Å", "log10_prefactor": 14.7}, {"step": "CO* → CO(g)", "times": "5/2", "rev-vdW-DF2": [2.05, 2.05, -5.1, -1.4, 1.2], "r²SCAN+rVV10": [2.33, 2.33, -8.1, -3.9, -1.0], "optB88-vdW": [1.95, 1.95, -4.0, -0.5], "RPBE": [1.52, 1.52, 0.5, 3.2, 5.1], "log10_prefactor": 16.6}, {"step": "Cl* + H* → HCl*", "times": "5", "rev-vdW-DF2": [2.37, 2.38, -10.8, -6.2, -2.9], "r²SCAN+rVV10": [2.64, 2.66, -13.6, -8.5, -4.9], "optB88-vdW": [2.33, -10.2, -5.7, -2.5], "RPBE": [2.18, 2.19, -8.7, -4.5, -1.5], "bonds_at_the_saddle": "Cl–H 1.32 Å", "log10_prefactor": 14.8}, {"step": "HCl* → HCl(g)", "times": "5", "rev-vdW-DF2": [0.34, 0.34, 10.9, 11.4, 11.7], "r²SCAN+rVV10": [0.43, 0.43, 10.0, 10.6, 11.1], "optB88-vdW": [0.35, 0.35, 10.8, 11.3, 11.6], "RPBE": [-0.07, 0.0, 13.0, 13.1, 13.1], "log10_prefactor": 14.4}]}]}, "competing_reactions": {"fastest_steps_of_each_reactant_and_ligand": {"WCl5*": [{"step": "WCl5* → WCl4* + Cl*, with no saddle by assumption", "values": "as above"}, {"step": "WCl5* → WCl4* + Cl*", "rev-vdW-DF2": [-0.87, 0.1, 11.7, 11.9, 12.0], "r²SCAN+rVV10": [-0.96, 0.07, 12.1, 12.2, 12.3], "optB88-vdW": [-0.84, 0.11, 11.6, 11.8, 12.0], "RPBE": [-0.74, 0.13, 11.4, 11.6, 11.8], "bonds_at_the_saddle": "W–Cl 2.78 Å", "log10_prefactor": 12.8}, {"step": "WCl5* + H* → WCl4* + HCl*", "note": "Its top isn't a converged saddle, but is held where a learned potential's was.", "rev-vdW-DF2": [1.51, -5.0], "r²SCAN+rVV10": [1.68, 2.44, -10.7, -6.0, -2.8], "optB88-vdW": [1.48, 2.29, -9.0, -4.7, -1.6], "RPBE": [1.44, 2.26, -8.7, -4.4, -1.4], "log10_prefactor": 15.4}, {"step": "WCl5* → WCl5(g)", "rev-vdW-DF2": [5.7, 5.7, -41.7, -31.3, -24.0], "r²SCAN+rVV10": [6.14, 6.14, -46.4, -35.2, -27.3], "optB88-vdW": [5.54, 5.54, -40.0, -29.9, -22.8], "RPBE": [3.6, 3.6, -19.3, -12.8, -8.3], "log10_prefactor": 18.8}], "HCHO*": [{"step": "HCHO* → HCO* + H*", "values": "as above"}, {"step": "HCHO* → CH2* + O*", "rev-vdW-DF2": [-1.69, 0.31, 10.3, 10.8, 11.2], "r²SCAN+rVV10": [-1.81, 0.35, 9.9, 10.5, 10.9], "optB88-vdW": [-1.68, 0.29, 10.4, 10.9, 11.3], "RPBE": [-1.63, 0.32, 10.2, 10.7, 11.1], "bonds_at_the_saddle": "C–O 1.86 Å", "log10_prefactor": 13.5}, {"step": "HCHO* → HCHO(g)", "rev-vdW-DF2": [2.47, 2.47, -8.6, -4.1, -1.0], "r²SCAN+rVV10": [2.85, 2.85, -12.6, -7.4, -3.8], "optB88-vdW": [2.38, 2.38, -7.6, -3.3, -0.3], "RPBE": [1.67, 1.67, 0.0, 3.0, 5.1], "log10_prefactor": 17.6}]}, "the_precursor_alone": {"about": "One dose and purge of the precursor on the clean face at 400 °C, in rev-vdW-DF2's simulation.", "gases_given_off_less_taken_up_per_nm2": {"WCl5(g)": -5.9, "WCl4(g)": 4.0, "Cl2(g)": 1.4}, "left_on_each_nm2": {"Cl*": 10}, "doubt": "For its gases to leave at 400 °C, the model's crowding has to weaken their binding: WCl4's by at least 2.8 eV and Cl2's by at least 3.4 eV. On a real face they may stay, or react in another way.", "one_of_its_routes": "WCl5(g) → WCl4(g) + Cl*", "steps": [{"step": "WCl5(g) → WCl5*", "values": "as above"}, {"step": "WCl5* → WCl4* + Cl*, with no saddle by assumption", "values": "as above"}, {"step": "WCl4* → WCl4(g)", "rev-vdW-DF2": [5.45, 5.45, -38.6, -28.6, -21.7], "r²SCAN+rVV10": [5.6, 5.6, -40.1, -29.9, -22.8], "optB88-vdW": [5.3, 5.3, -36.9, -27.3, -20.5], "RPBE": [3.36, 3.36, -16.3, -10.2, -6.0], "log10_prefactor": 19.3}]}, "by_thermodynamics": {"about": "Each reactant's most favourable overall reaction by itself or with the film, whatever its rate, among the calculated solids and this network's gases, by rev-vdW-DF2's free energy at 300 °C.", "WCl5": "none", "HCHO": {"reaction": "1.362 W(s) + HCHO(g) → 0.02128 W17O47(s) + WC(s) + H2(g)", "electronic energy, and free energy at 200, 300 and 400 °C with each gas at 1 bar, in eV": {"rev-vdW-DF2": [-2.45, -2.29, -2.23, -2.17], "r²SCAN+rVV10": [-2.53, -2.37, -2.31, -2.25], "optB88-vdW": [-2.52, -2.36, -2.3, -2.24], "RPBE": [-1.68, -1.52, -1.45, -1.39]}, "agreement": "The functionals agree on the sign at 300 °C, where they differ by up to 0.86 eV, or 41% of its mean size."}}, "decomposition_in_the_gas": {"method": "Single points in Gaussian bases in our DFT code, on PBE0-D3(BJ) structures, for the single steps that a search with the learned potential OrbMol-v2 found likeliest. Saddles have transition-state theory's rates, and bonds that break without one a ceiling, from rejoining at every collision. The rates are for 10 Pa of the vapour in 100 Pa of N2, and are forward ones alone, so less is lost where the products rejoin. Surfaces, chains and routes of several steps aren't counted, and can be far faster. Against 5 measured rates of silanes' and aluminium alkyls' eliminations at high pressure, the rates were off by a mean factor of 18.1 in ωB97M-V, 19.8 in PBE0-D3(BJ) and 86.0 in r²SCAN-D4. As free-energy barriers, in ωB97M-V, 8 differences between them of over 0.2 eV (0.68 on average) were 29% off, and 100% had the right sign. So ωB97M-V missed our pass mark (tenfold, with differences under 50% off and 85% right in sign). No transition metal's rate was checked, nor the slowing at low pressure. These rates aren't in the simulation.", "WCl5": {"fastest_at_400_°C": "WCl5 → WCl4 + Cl", "log10 of a ceiling on the calculated channels' forward rate per second at 200, 300 and 400 °C": {"ωB97M-V": [-11.3, -6.5, -3.4], "PBE0-D3(BJ)": [-12.7, -7.7, -4.2], "r²SCAN-D4": [-14.1, -8.8, -5.2], "ωB97M(2)": [-12.9, -7.8, -4.4], "CCSD(T)": [-11.7, -6.9, -3.6]}}, "HCHO": {"fastest_at_400_°C": "HCHO → CO + H2", "log10 of the calculated channels' forward rate per second at 200, 300 and 400 °C": {"ωB97M-V": [-27.2, -20.6, -16.0], "PBE0-D3(BJ)": [-26.6, -20.1, -15.5], "r²SCAN-D4": [-25.1, -18.9, -14.5], "ωB97M(2)": [-28.1, -21.3, -16.5], "CCSD(T)": [-27.1, -20.5, -15.9]}}}}, "simulated_growth": {"about": "Simulated every 25 °C. Growth is the metal's atoms a nm² in the last cycle, and counts from 0.15. It's unlimited, as in chemical vapour deposition, if it's over 30 or if a dose of the precursor by itself still deposits over a quarter as much after 200 to 1,900 s of it, on the shared steps, which lack any traps or routes that this cycle's add. That deposit may then still be changing, by tenfold or more. What one reactant deposits otherwise is named at about that share, and etching is a net loss of the metal. Such rates assume an endless supply of gas. Self-limited growth needn't be saturated, since the cycle may clear the residues that stop a reactant by itself. A window is where growth is self-limited, the metal's share of the deposit is within 9 at.% of the film's, the precursor doesn't go on depositing with its residues, and no foreign solid is named. One is named only if it's favoured at the end of every dose (in unlimited growth, of the precursor's), among the elements and the incomplete set of compounds, nearly all binary, that were calculated. The face also has to hold over one atom a nm² of each of its foreign elements, even if only in whole ligands, so a solid may be favoured within a window too. Of several, the one that gains most for each of its atoms is named, though another may be more stable. All four functionals put every checked deposition from a halide, a carbonyl or RuO4 too far uphill, by about half of its enthalpy's mean size, so a lack of growth, or etching, may be false even where they agree.", "doubt": "WCl4 leaves as fast as its vapour pressure in the model allows at 125 °C in rev-vdW-DF2; 75 °C in r²SCAN+rVV10; 150 °C in optB88-vdW. That rate is an upper bound, and the pressure can be several powers of ten off, so any etching, onset or end of growth there is unsure. Near or below the simulated amounts of O*, DFT's layers rebuild the face or react, so their saturation is unsure, and a real face may go on reacting.", "rev-vdW-DF2": {"outcomes": {"50 to 100 °C": "no growth of W, with solid C favoured", "125 to 475 °C": "no growth of W, with solid W17O47 favoured", "500 to 625 °C": "no growth of W", "650 °C": "etching"}, "°C": [100, 150, 200, 250, 300, 350, 400], "W in a cycle": [0, 0, 0, 0, 0, 0, 0], "W from the precursor alone": [0, 0, 0, 0, 0, 0, 0], "at_400_°C_where_the_cycles_give_no_growth": {"left_on_each_nm2": {"O*": 14}}}, "r²SCAN+rVV10": {"outcomes": {"50 to 150 °C": "no growth of W, with solid C favoured", "175 to 650 °C": "no growth of W, with solid W17O47 favoured"}, "°C": [100, 150, 200, 250, 300, 350, 400], "W in a cycle": [0, 0, 0, 0, 0, 0, 0], "W from the precursor alone": [0, 0, 0, 0, 0, 0, 0], "at_400_°C_where_the_cycles_give_no_growth": {"left_on_each_nm2": {"O*": 14}}}, "optB88-vdW": {"outcomes": {"50 to 100 °C": "no growth of W, with solid C favoured", "125 to 525 °C": "no growth of W, with solid W17O47 favoured", "550 to 650 °C": "etching"}, "°C": [100, 150, 200, 250, 300, 350, 400], "W in a cycle": [0, 0, 0, 0, 0, 0, 0], "W from the precursor alone": [0.0057, 0.015, 0, 0, 0, 0, 0], "at_400_°C_where_the_cycles_give_no_growth": {"left_on_each_nm2": {"O*": 14}}}, "RPBE": {"outcomes": {"50 to 125 °C": "no growth of W, with solid WCl2 favoured", "150 to 500 °C": "no growth of W, with solid C favoured", "525 to 600 °C": "etching, with solid C favoured", "625 to 650 °C": "etching, with solid WC favoured"}, "°C": [100, 150, 200, 250, 300, 350, 400], "W in a cycle": [0, 0, 0, 0, 0, 0, 0], "W from the precursor alone": [0, 0, 0, 0, 0, -0.014, -0.4], "at_400_°C_where_the_cycles_give_no_growth": {"left_on_each_nm2": {"O*": 6.9, "C2*": 3.5}}}, "rev-vdW-DF2, if every adsorbate crowds every other": {"50 to 175 °C": "no growth of W, with solid C favoured", "200 to 650 °C": "no growth of W, with solid W17O47 favoured"}, "rev-vdW-DF2, if a metal atom can join or leave the film with one halogen, as at a kink": {"50 to 100 °C": "no growth of W, with solid C favoured", "125 to 475 °C": "no growth of W, with solid W17O47 favoured", "500 °C": "etching", "525 to 575 °C": "no growth of W", "600 to 650 °C": "etching"}}, "one_simulated_cycle": {"about": "Cycle 69 of rev-vdW-DF2's simulation at 400 °C, on each nm². Only the largest amounts are given.", "doses": [{"dose": "WCl5", "gases_given_off_less_taken_up": {}, "left_after_its_purge": {"O*": 14}}, {"dose": "HCHO", "gases_given_off_less_taken_up": {"HCHO(g)": -940, "H2(g)": 940, "CO(g)": 940}, "left_after_its_purge": {"O*": 14}}]}, "simulated_window_up_to_400_°C": {"rev-vdW-DF2": "none", "r²SCAN+rVV10": "none", "optB88-vdW": "none", "RPBE": "none", "agreement": "No functional has one.", "rev-vdW-DF2, if every adsorbate crowds every other": "none", "rev-vdW-DF2, if a metal atom can join or leave the film with one halogen, as at a kink": "none"}}